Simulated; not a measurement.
{"formula": "Sr2Pd2Pt2P3", "space_group": "I-4m2", "property": "electric field gradients and quadrupole couplings", "method": {"name": "r²SCAN", "program": "dft", "known_error": "In our tests on 74 crystals, 83 quadrupole couplings of various elements lay typically 10% from the measured ones, and within 25% four times in five, though small ones can be far off."}, "notes": ["The gradients are for atoms at rest. Vzz is the tensor's principal value of largest size. A coupling is the size of eQVzz/h, for the isotope's tabulated quadrupole moment Q (Stone, IAEA, INDC(NDS)-0833, 2021). A site's number counts its element's sites in the structure's order.", "Spin–orbit coupling is left out, which can move the gradients at and beside Pt. In our tests it moved some heavy elements' by next to nothing, and Bi's in Bi₂Se₃ by over half."], "caution": "Some of these results are doubtful; see the notes after them.", "structure": {"cell": {"a": 4.208, "c": 19.232}, "sites": [["Sr", "4e", 0, 0, 0.1289], ["Pd", "4f", 0, 0.5, 0.4994], ["Pt", "4e", 0, 0, 0.3048], ["P", "2c", 0, 0.5, 0.25], ["P", "4e", 0, 0, 0.4277]], "relaxed_in": "r²SCAN", "starting_structure": "a calculated one, made by putting other elements into a structure from the Materials Project or the Crystallography Open Database and relaxing it with the learned potential PET-OMat"}, "values": {"sites": {"Sr": {"Vzz_1e21_V_per_m2": 1.54, "asymmetry": 0.0, "Vzz_axis": "at right angles to c", "isotope": "87Sr", "quadrupole_coupling_size_MHz": 11.4, "highest_NQR_line_MHz": 1.89}, "Pd": {"Vzz_1e21_V_per_m2": null}, "Pt": {"Vzz_1e21_V_per_m2": null}, "P1": {"Vzz_1e21_V_per_m2": 1.37, "asymmetry": 0.0}, "P2": {"Vzz_1e21_V_per_m2": 3.14, "asymmetry": 0.17}}}, "ground_state": {"method": "r²SCAN", "program": "dft", "energy_above_hull_meV_per_atom": 0, "magnetic_order": "none"}, "notes_on_the_results": {"notes": ["In 10²¹ V/m², Vzz comes out as +5.56 (asymmetry 0.12) at Pd and +33.1 (asymmetry 0.51) at Pt. That isn't given as a value, since it's what is left of large parts that cancel, on which our codes have disagreed.", "Among the atoms of Sr, Vzz lies along 2 different directions.", "At P1 and P2, a coarser mesh of k-points may change the gradient by up to a quarter, or by 0.04 × 10²¹ V/m² where it is small."]}, "run_times": {"this_property": ["r²SCAN single point with electric field gradients (9 atoms, 2,352 k-points): 19 s on 16 vCPUs (AMD EPYC).", "r²SCAN single point with electric field gradients (9 atoms, 1,125 k-points): 36 s on 4 vCPUs (AMD EPYC).", "Together these used 7.5 vCPU-minutes."]}}